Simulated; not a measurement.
{"formula": "Y5GaSi2", "space_group": "I4/mcm", "property": "orbital make-up of the electronic states", "method": {"name": "r²SCAN, with Löwdin's projections of the states", "program": "our DFT code", "known_error": "In our tests on 61 crystals, our DFT code and VASP agreed within 0.05 eV on a centre and 1 point on a share nine times in ten, but another choice of orbitals often changes a share by 10 to 60% of itself, and typically moves a centre by 0.1 eV, or by 0.3 for an early metal's d and 0.7 for a metal's p."}, "notes": ["Our DFT code projects the states on free atoms' orbitals, made orthogonal by Löwdin's method, and our own script averages over energy, so counts and shares are approximate.", "A shell's centre is the mean energy of the middle 80% of its filled states, over all its element's atoms, and its marks are the means around their 10% and 90% points. Its count includes its share of the bonds, so a formally empty shell has one too.", "Energies are from the Fermi level, and states are counted down to −17 eV. A shell may have gaps between its marks, so its centre is a mean and needn't be a level. Weight in a distant band can pull a mark far out, and the centre too.", "Densities of states are of both spins, and are converged to about 5%, except beside narrow peaks and in dips. Those at the Fermi level are averaged over about 0.1 eV, so beside a steep edge they take in its tail.", "The rest of the states lies in shells that aren't named, such as most elements' outer s, or in no orbital, as between the atoms. Most metals' empty p shells aren't projected on, so their neighbours' counts and shares take in part of that weight.", "The d shell of Y is wide enough to take in part of the neighbours' states, so its weight in the filled states and at the Fermi level can be too high."], "caution": "The crystal's structure or ground state is in some doubt; see the notes after the results.", "values": {"filled_shells": {"Y 4d": {"electrons_per_atom": 2.0, "centre_eV": -1.83, "lower_mark_eV": -5.6, "upper_mark_eV": -0.3}, "Ga 4s": {"electrons_per_atom": 1.2, "centre_eV": -6.23, "lower_mark_eV": -6.5, "upper_mark_eV": -4.8}, "Ga 4p": {"electrons_per_atom": 2.8, "centre_eV": -1.51, "lower_mark_eV": -3.1, "upper_mark_eV": -0.8}, "Si 3p": {"electrons_per_atom": 3.1, "centre_eV": -2.51, "lower_mark_eV": -4.3, "upper_mark_eV": -1.1}}, "states_at_the_fermi_level_per_eV_per_atom": 0.53, "mean_states_per_eV_per_atom_in_ranges_from_the_fermi_level": {"−1.5 to 0 eV": 0.67, "−0.3 to 0 eV": 0.45, "0 to 0.3 eV": 1.12, "0 to 1.5 eV": 0.83}, "shares_at_the_fermi_level_percent": {"Y 4d": 83, "Si 3p": 5, "Ga 4p": 3, "the rest": 9}, "states_at_the_fermi_level_per_eV_per_atom_of_its_element": {"Y 4d": 0.7, "Ga 4s": 0.008, "Ga 4p": 0.13, "Si 3p": 0.11}}, "structure": {"cell": {"a": 7.606, "c": 13.775}, "sites": [["Y", "4c", 0, 0, 0], ["Y", "16l", 0.1701, 0.6701, 0.1425], ["Ga", "4a", 0, 0, 0.25], ["Si", "8h", 0.374, 0.874, 0]], "relaxed_in": "r²SCAN", "starting_structure": "a calculated one from the Alexandria database"}, "ground_state": {"method": "r²SCAN", "program": "our DFT code", "energy_above_hull_meV_per_atom": 23, "magnetic_order": "ferromagnetic", "kind_of_order_is_decided_in_this_method": false}, "notes_on_the_results": {"notes": ["Within 1.5 eV of the Fermi level the density of states, per eV and atom and averaged over about 0.1 eV, is highest (1.45) at +0.25 eV. It stays above half of that from +0.08 to +0.83 eV. Within 1.5 eV of the Fermi level it is lowest (0.23) at +1.45 eV.", "The remaining notes are on the crystal's structure and ground state.", "The magnetic order is undecided, since the lowest states are too close to rank with confidence. DFT often gives a metal weak moments that the real one lacks, so this one's may not be real."]}, "run_times": {"this_property": ["Our DFT code, r²SCAN single point with density of states (16 atoms, 6×6×6 k-mesh, 10×10×10 k-mesh for the density of states, spin-polarised): 70 s on 16 vCPUs (AMD EPYC)."]}}